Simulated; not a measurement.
{"formula": "BaF2", "space_group": "Fm-3m", "property": "self-trapping of a carrier as a small polaron", "of": {"carrier": "electron"}, "method": {"name": "r²SCAN supercell at one k-point, searched from several distortions in PBEsol, with the carrier's self-interaction avoided by taking its energy from an orbital of the distorted, neutral cell and its forces from a run with a twentieth of it, and corrected for the cell's size", "program": "VASP 6.6.1, with our DFT code for the permittivities, and pydefect 0.10.1 for the correction", "known_error": "In 34 cases in oxides and halides, of which only three were free holes, it agreed with measurement on whether a carrier traps itself."}, "notes": ["The remaining notes are on the crystal's structure and ground state.", "The gap of a halide in r²SCAN is typically 25 to 35% too narrow, by our tests."], "caution": "Some of these results are doubtful; see the notes after them.", "values": {"trapping_energy_eV": null}, "structure": {"cell": {"a": 6.194}, "sites": [["Ba", "4a", 0, 0, 0], ["F", "8c", 0.25, 0.25, 0.25]], "relaxed_in": "r²SCAN", "starting_structure": "a measured one from the Crystallography Open Database"}, "ground_state": {"method": "r²SCAN", "program": "our DFT code", "energy_above_hull_meV_per_atom": 0, "magnetic_order": "none"}, "notes_on_the_results": {"notes": ["The supercell has 48 atoms, and its images lie 10.7 Å apart. In that cell, at one mean-value k-point, away from Γ, VASP relaxed one starting distortion with PBEsol, and then with r²SCAN the lowest that stayed localised. In r²SCAN, at that k-point, the undistorted cell's lowest empty orbital is 68% on Ba and 32% on F, counting only what lies within spheres about the atoms, which would miss much of it if it is s-like. The electron's level is the energy of the lowest empty orbital of the distorted, neutral cell.", "The numbers below aren't settled, and the electron may not be trapped at all, since it is spread over many atoms, and bound only by the correction for the cell's size.", "The electron traps itself, and gains 0.46 eV over a free one at the conduction-band bottom. Its level lies 1.76 eV below that edge, and the distortion costs 1.30 eV of that. But little of this electron lies on any one atom. Beside defects, such electrons came out up to 1 eV deeper than in HSE06, so it may really be free.", "12% of its orbital is on one Ba, with 59% in all on five more Ba, up to 6.0 Å away. The first Ba's 8 bonds to F, of 2.68 Å, change by between −0.02 and +0.06 Å.", "These energies already include pydefect's correction for the cell's small size, mostly for the ions' polarisation beyond it. It lowers the electron's energy by 0.59 eV and deepens its level by 1.21 eV, but those parts depend on the supercell, and only the totals belong to the crystal. The correction uses a high-frequency permittivity of 2.3, and a static permittivity of 7.7.", "Hopping barrier: not settled, since at a hop's midpoint the carrier spreads too far for this cell to show whether it is still bound."]}, "run_times": {"this_property": ["Our DFT code, r²SCAN single point (3 atoms, 6×6×6 k-mesh): 4 s on 4 vCPUs (AMD EPYC).", "Our DFT code, r²SCAN DFPT Γ-point phonons, permittivity and Born charges with their ground state (3 atoms, 6×6×6 k-mesh, further k-points of its own for the field's response): 9 s on 4 vCPUs (AMD EPYC).", "pydefect, finite-size charge corrections, 4 runs: 2 to 3 s each on 4 vCPUs, summing to 11 s."]}}